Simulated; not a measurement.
{"material": "amorphous SiO₂/largely crystalline HfO₂ with an oxide layer of 50% B and 50% Ra", "family": "dipole layers between amorphous silica and largely crystalline hafnia", "design": {"dopant": "Ra", "codopant": "B", "share": 50}, "added_cations_1e14_per_cm2": {"B": 3.63, "Ra": 3.63}, "method": "Learned potentials made this structure. NEP89 quenched the two films, and PET-MAD relaxed them, and then, with every mass set to 25 u, melted the middle of the stack at 5000 K, held it at 3200 K for 4.5 ps, cooled it to 1400 K in 9 ps and then to 100 K, and relaxed it. r²SCAN at 500 eV (PAW, Γ point, dipole correction) then relaxed it for up to 12 steps, towards 0.12 eV/Å. Atoms tagged 0 stayed where the potentials put them, and those tagged 2 moved as one body. The undoped stacks' and crystalline oxides' values were calculated beforehand in the DFT code, with the same PAW files. A threshold shift is the vacuum step of a blank, which is the same stack with a layer of HfO₂, less this stack's.", "check_against_measurements": "This method missed its check: for six elements, differences between mean shifts were 0.32 V off, where 0.25 was allowed and predicting no change gives 0.44. That supports a large change's direction, and not its size. The other quantities are unchecked. No measured shift was compared for B. No measured shift was compared for Ra.", "limits": "There is no silicon channel, gate metal or fixed charge, and the layer was put at the interface by hand. The potentials have no explicit long-range electrostatics. PET-MAD's energies favour large dipoles more than r²SCAN's do, so it probably exaggerates differences between layers. The slab's free faces can set its gap. The melt's height is fixed by an assumed volume for each oxide, which the added thickness mostly repeats.", "note": "This is one small glass. Its step scatters from glass to glass by 0.6 to 1.2 V, depending on the layer, so only the mean of many is a prediction. A state's shares are as the DFT code divides it among the atoms, and another division would give other shares.", "zero_of_the_shifts": "The blank only adds HfO₂ to HfO₂, which should shift nothing, yet its vacuum step lies 0.26 ± 0.05 V from that of the stack with no layer, for an unknown cause. So the zero of these shifts is unsure by about that much, and those from the blank were mostly more negative than the measured ones.", "threshold_shift_of_all_cells_V": {"mean": -0.933, "standard_error": 0.08, "cells": 128, "mean_from_the_stack_with_no_layer": -0.669}, "r2SCAN": {"vacuum_step_hafnia_less_silica_eV": 0.231, "slab_gap_eV": 3.783, "highest_filled_state_shares": {"Si": 0.0, "O": 0.94, "Hf": 0.0, "B": 0.04, "Ra": 0.01}, "lowest_empty_state_shares": {"Si": 0.25, "O": 0.68, "Hf": 0.01, "B": 0.01, "Ra": 0.05}, "threshold_shift_V": -1.498, "largest_force_left_eV_per_angstrom": 0.329, "dopants": {"B": {"effective_coordination_number": 3.11, "oxygen_bond_angstrom": 1.391, "share_of_its_oxygens_on_Si": 0.36, "share_of_its_oxygens_on_Hf": 0.27}, "Ra": {"effective_coordination_number": 6.13, "oxygen_bond_angstrom": 2.811, "share_of_its_oxygens_on_Si": 0.3, "share_of_its_oxygens_on_Hf": 0.65}}, "Si_O_Si_bridges": 43, "oxygens_on_one_Si": 10, "O_O_bonds": 0}, "structure_from_the_learned_potentials": {"cell_angstrom": [10.5, 10.5, 29.0], "elements": "Si O Si O O O O O O Si O O Si O O O Si O O O Si O O O Si O O O O O Si O Si Si Si Si Si Si O O O O O Si Si O O O Si O O Si O Si Si O O Si O Si O O O O Si O O O O O Si O O O O Hf O O O O Hf O O Hf O Hf Hf O O O O O Hf O Hf O Hf O Hf Hf Hf O Hf O Hf O Hf O Hf O O Hf O O Hf O Hf O O O O O O Hf Hf Hf Hf O O O O Hf O O O O O O O O O Hf O O B O B O O Ra O O O O O B O Ra Ra B Ra O", "tags": "110101100111101110000000111110101111000111001001001010011001101110010001122221121222121211112112111212122211222112112211121112211222222211112212111111111111111111", "positions_angstrom": [[1.196, 3.455, 12.343], [8.766, 2.284, 12.807], [9.562, 9.841, 6.349], [10.342, 8.895, 12.125], [8.583, 8.67, 5.741], [1.566, 1.918, 11.944], [4.296, 1.282, 14.153], [3.155, 3.699, 7.904], [9.185, 4.072, 5.644], [3.55, 5.42, 11.295], [3.034, 10.224, 15.765], [0.065, 0.308, 10.369], [7.443, 8.394, 9.561], [2.905, 9.26, 7.637], [2.616, 0.338, 9.889], [5.962, 2.876, 10.143], [2.68, 9.314, 9.26], [1.441, 1.63, 7.34], [7.373, 2.01, 5.824], [2.531, 6.176, 7.354], [7.741, 3.559, 6.275], [5.068, 5.57, 7.634], [2.299, 7.861, 5.413], [6.284, 1.317, 8.095], [5.789, 1.576, 13.66], [1.331, 2.676, 9.608], [9.071, 8.42, 9.898], [4.003, 8.598, 9.846], [7.664, 4.29, 11.416], [8.574, 0.166, 7.366], [6.675, 9.895, 11.764], [7.752, 3.458, 7.931], [2.717, 8.814, 16.453], [7.103, 2.44, 9.057], [6.139, 3.698, 11.561], [8.817, 3.123, 11.397], [7.122, 0.737, 6.839], [2.515, 6.272, 5.736], [0.587, 4.054, 7.36], [6.56, 1.116, 15.051], [5.918, 3.086, 13.048], [3.256, 5.54, 9.728], [2.121, 0.061, 5.436], [1.067, 1.28, 5.771], [4.902, 7.919, 11.005], [4.037, 5.784, 5.26], [10.129, 0.573, 5.436], [1.288, 8.598, 9.818], [3.575, 5.255, 8.188], [0.416, 9.106, 6.861], [4.966, 4.761, 11.518], [7.108, 8.424, 6.44], [2.319, 4.636, 12.051], [5.492, 5.781, 6.073], [1.964, 9.177, 6.311], [6.921, 9.845, 10.141], [6.335, 0.826, 12.318], [1.657, 3.068, 8.076], [7.347, 8.009, 7.999], [1.395, 1.265, 10.426], [6.337, 7.384, 10.324], [6.373, 9.893, 6.28], [3.866, 6.926, 11.814], [1.012, 3.613, 13.984], [10.405, 9.169, 10.492], [0.985, 2.749, 5.062], [1.237, 5.369, 5.188], [8.44, 2.232, 10.074], [6.233, 7.219, 5.807], [6.572, 4.59, 5.747], [0.334, 4.105, 5.759], [5.404, 8.952, 12.138], [10.421, 5.342, 16.001], [2.453, 8.184, 22.118], [0.69, 3.251, 23.933], [4.202, 7.071, 22.404], [5.948, 5.664, 21.919], [0.701, 1.548, 20.217], [5.325, 9.714, 17.705], [7.706, 0.444, 23.87], [5.946, 0.144, 19.689], [4.198, 3.255, 23.931], [0.696, 0.442, 23.876], [4.196, 1.82, 22.406], [7.794, 4.222, 20.07], [0.702, 7.068, 22.411], [9.388, 5.522, 19.867], [7.694, 3.254, 23.929], [7.758, 6.735, 20.245], [9.774, 6.548, 17.987], [0.605, 6.829, 20.236], [4.228, 4.33, 20.076], [9.444, 4.403, 23.506], [9.46, 1.684, 18.271], [6.015, 5.504, 19.8], [2.44, 0.407, 21.921], [9.457, 0.142, 19.687], [9.843, 9.454, 17.937], [7.686, 2.846, 18.647], [2.444, 4.403, 23.506], [2.48, 0.152, 19.84], [5.946, 2.935, 22.111], [0.754, 8.065, 18.511], [4.194, 5.694, 23.872], [0.692, 1.817, 22.404], [4.208, 8.503, 23.933], [4.781, 0.842, 16.118], [2.537, 4.051, 18.235], [5.947, 4.404, 23.5], [7.702, 8.503, 23.931], [5.952, 8.187, 22.109], [4.253, 7.987, 18.593], [6.014, 4.058, 18.289], [9.445, 5.663, 21.925], [2.453, 5.382, 19.853], [9.318, 4.283, 17.914], [9.455, 9.656, 23.502], [9.455, 8.185, 22.118], [4.235, 1.545, 20.226], [2.442, 1.504, 18.357], [7.665, 9.638, 19.49], [0.707, 8.5, 23.938], [0.629, 4.276, 19.868], [4.266, 2.877, 18.637], [0.817, 2.772, 18.497], [7.697, 1.819, 22.4], [5.955, 9.653, 23.501], [4.221, 2.634, 16.586], [4.231, 9.49, 20.026], [5.949, 0.411, 21.919], [7.693, 5.696, 23.878], [7.702, 7.07, 22.405], [4.198, 0.444, 23.874], [2.443, 2.931, 22.121], [9.45, 0.41, 21.914], [2.438, 5.659, 21.923], [2.506, 9.259, 18.109], [3.904, 7.734, 16.426], [4.223, 6.803, 20.294], [5.827, 6.806, 18.251], [0.696, 5.692, 23.883], [2.453, 9.653, 23.506], [7.69, 1.567, 20.232], [9.444, 2.938, 22.113], [9.233, 9.076, 12.99], [9.353, 8.789, 14.285], [9.844, 5.367, 17.187], [9.587, 2.583, 15.005], [1.244, 8.184, 16.258], [7.572, 8.356, 17.098], [10.302, 3.876, 11.552], [0.755, 9.5, 19.993], [1.022, 2.854, 16.309], [6.053, 1.568, 18.201], [8.019, 9.323, 12.423], [0.337, 3.144, 15.199], [8.312, 4.328, 14.048], [9.836, 6.22, 13.684], [0.225, 0.143, 15.58], [8.786, 3.118, 13.96], [3.148, 5.019, 15.844], [2.465, 6.758, 18.399]]}, "structure_after_r2SCAN": {"cell_angstrom": [10.5, 10.5, 29.0], "elements": "Si O Si O O O O O O Si O O Si O O O Si O O O Si O O O Si O O O O O Si O Si Si Si Si Si Si O O O O O Si Si O O O Si O O Si O Si Si O O Si O Si O O O O Si O O O O O Si O O O O Hf O O O O Hf O O Hf O Hf Hf O O O O O Hf O Hf O Hf O Hf Hf Hf O Hf O Hf O Hf O Hf O O Hf O O Hf O Hf O O O O O O Hf Hf Hf Hf O O O O Hf O O O O O O O O O Hf O O B O B O O Ra O O O O O B O Ra Ra B Ra O", "tags": "110101100111101110000000111110101111000111001001001010011001101110010001122221121222121211112112111212122211222112112211121112211222222211112212111111111111111111", "positions_angstrom": [[1.288, 3.43, 12.285], [8.834, 2.433, 12.82], [9.562, 9.841, 6.349], [10.348, 8.784, 12.066], [8.583, 8.67, 5.741], [1.652, 1.883, 11.891], [4.506, 1.121, 13.882], [3.155, 3.699, 7.904], [9.185, 4.072, 5.644], [3.631, 5.458, 11.277], [3.341, 9.863, 15.357], [0.091, 0.27, 10.353], [7.486, 8.37, 9.552], [2.905, 9.26, 7.637], [2.638, 0.32, 9.856], [5.972, 2.963, 10.109], [2.706, 9.298, 9.257], [1.441, 1.63, 7.34], [7.373, 2.01, 5.824], [2.531, 6.176, 7.354], [7.741, 3.559, 6.275], [5.068, 5.57, 7.634], [2.299, 7.861, 5.413], [6.284, 1.317, 8.095], [5.986, 1.542, 13.473], [1.333, 2.643, 9.582], [9.118, 8.393, 9.819], [4.042, 8.587, 9.797], [7.732, 4.373, 11.348], [8.574, 0.166, 7.366], [6.752, 9.945, 11.649], [7.752, 3.458, 7.931], [3.032, 8.438, 16.016], [7.121, 2.449, 9.076], [6.228, 3.769, 11.532], [8.89, 3.213, 11.396], [7.122, 0.737, 6.839], [2.515, 6.272, 5.736], [0.587, 4.054, 7.36], [6.792, 0.942, 14.764], [6.053, 3.121, 13.012], [3.337, 5.586, 9.714], [2.121, 0.061, 5.436], [1.067, 1.28, 5.771], [4.94, 7.97, 10.991], [4.037, 5.784, 5.26], [10.129, 0.573, 5.436], [1.322, 8.567, 9.794], [3.575, 5.255, 8.188], [0.416, 9.106, 6.861], [5.057, 4.843, 11.556], [7.108, 8.424, 6.44], [2.404, 4.635, 11.948], [5.492, 5.781, 6.073], [1.964, 9.177, 6.311], [6.99, 9.845, 10.032], [6.531, 0.944, 12.052], [1.657, 3.068, 8.076], [7.347, 8.009, 7.999], [1.418, 1.236, 10.404], [6.372, 7.398, 10.337], [6.373, 9.893, 6.28], [3.895, 6.979, 11.793], [1.249, 3.594, 13.884], [10.431, 9.133, 10.459], [0.985, 2.749, 5.062], [1.237, 5.369, 5.188], [8.457, 2.274, 10.085], [6.233, 7.219, 5.807], [6.572, 4.59, 5.747], [0.334, 4.105, 5.759], [5.432, 9.079, 12.048], [10.913, 4.722, 15.79], [2.892, 7.767, 21.757], [1.13, 2.834, 23.572], [4.641, 6.653, 22.044], [6.387, 5.247, 21.558], [1.156, 1.121, 19.881], [5.672, 9.372, 17.306], [8.146, 0.027, 23.509], [6.359, -0.273, 19.333], [4.637, 2.838, 23.57], [1.136, 0.025, 23.515], [4.635, 1.402, 22.045], [8.207, 3.82, 19.778], [1.141, 6.651, 22.05], [9.782, 5.132, 19.529], [8.133, 2.836, 23.568], [8.188, 6.353, 19.88], [10.185, 6.158, 17.559], [1.015, 6.438, 19.861], [4.681, 3.956, 19.772], [9.884, 3.986, 23.145], [9.901, 1.295, 17.937], [6.434, 5.147, 19.433], [2.88, -0.01, 21.56], [9.864, -0.271, 19.322], [10.249, 9.066, 17.596], [8.11, 2.451, 18.338], [2.883, 3.985, 23.145], [2.898, -0.282, 19.486], [6.385, 2.518, 21.75], [1.14, 7.678, 18.143], [4.634, 5.277, 23.511], [1.131, 1.4, 22.043], [4.648, 8.086, 23.572], [5.056, 0.483, 15.812], [3.001, 3.633, 17.973], [6.386, 3.987, 23.139], [8.141, 8.086, 23.57], [6.392, 7.77, 21.748], [4.642, 7.593, 18.147], [6.456, 3.686, 17.967], [9.884, 5.246, 21.564], [2.886, 5.015, 19.489], [9.592, 3.928, 17.615], [9.894, 9.238, 23.141], [9.895, 7.768, 21.757], [4.667, 1.128, 19.897], [2.902, 1.066, 18.006], [8.067, 9.244, 19.126], [1.146, 8.083, 23.577], [1.028, 3.9, 19.488], [4.739, 2.499, 18.363], [1.311, 2.359, 18.196], [8.137, 1.402, 22.039], [6.394, 9.235, 23.14], [4.618, 2.279, 16.331], [4.635, 9.068, 19.624], [6.389, -0.006, 21.558], [8.132, 5.279, 23.517], [8.141, 6.653, 22.044], [4.638, 0.027, 23.514], [2.882, 2.514, 21.76], [9.89, -0.007, 21.554], [2.878, 5.242, 21.562], [2.844, 8.853, 17.68], [4.237, 7.375, 16.001], [4.622, 6.422, 19.905], [6.226, 6.436, 17.874], [1.135, 5.275, 23.522], [2.893, 9.236, 23.146], [8.141, 1.152, 19.895], [9.884, 2.52, 21.752], [9.21, 8.944, 12.923], [9.342, 8.642, 14.204], [10.21, 4.926, 16.923], [9.772, 2.666, 14.963], [1.565, 7.804, 15.759], [7.962, 7.999, 16.662], [10.419, 3.867, 11.457], [1.18, 9.081, 19.645], [1.339, 2.54, 16.108], [6.481, 1.193, 17.902], [8.036, 9.299, 12.342], [0.528, 3.292, 15.247], [8.832, 4.608, 13.912], [10.721, 6.379, 13.681], [0.514, 0.079, 15.349], [9.066, 3.313, 13.942], [3.562, 4.543, 15.552], [2.86, 6.349, 17.997]]}, "run_times": ["melt and quench of 2 cells with the learned potential PET-MAD, 64 runs (162 atoms): 3,363 to 5,382 s each on 4 vCPUs (AMD EPYC).", "r²SCAN relaxation, 128 runs (162 atoms): 277 to 1,927 s each on 16 vCPUs (AMD EPYC, Intel Xeon).", "HSE06 single point, 4 runs (162 atoms): 402 to 919 s each on 16 vCPUs (AMD EPYC, Intel Xeon)."]}